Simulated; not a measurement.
{"formula": "Cu6SnSi", "space_group": "Pmm2", "property": "relaxed structure and formation energy", "method": {"name": "r²SCAN", "program": "dft", "known_error": "On alloys and other crystals with few anions or none in our tests, it missed measured formation enthalpies by 0.05 eV per atom and volumes by 1.5% on average. Its competing phases and elements may have used any of our builds. Put on one zero, their energies agreed within 0.13 meV per atom in nine of ten, but about one magnetic run in fifty ended in another state."}, "notes": ["A learned potential took the relaxation's first steps, and DFT finished it. No distortion of lower symmetry was looked for, except any that an order of spins or orbitals brings, so the crystal may be unstable against one.", "The values with spin–orbit coupling rest on a further run, with no atom moved. All the others leave it out.", "The hull is built from a list of measured and predicted phases of these elements, in the same method. Most of those were relaxed by a learned potential and then loosely by DFT, which in a few left the potential's cell as it was.", "In our tests the cohesive energies of 22 transition metals missed by 0.4 eV per atom on average, and a compound carries its elements' errors in proportion.", "The states at the Fermi level are averaged over about 0.1 eV.", "A label such as Cu1 counts that element's sites, in the structure's order.", "The formation energy is relative to fcc Cu, grey Sn and diamond Si.", "Our list of phases has no other structure of this formula, so none was compared.", "r²SCAN puts grey tin, the reference for Sn, about 0.1 eV per atom too far below white tin, the metal (against the real difference in Mehl et al., arXiv:2010.07168). So a metal's formation energy can be about 0.1 eV too high for each Sn atom, as our fit to measured intermetallics also finds, with a wide scatter. That changes its energy above the hull only where elemental Sn is a competing phase."], "structure": {"cell": {"a": 4.145, "b": 5.482, "c": 4.533}, "sites": [["Cu", "1a", 0, 0, 0], ["Cu", "1d", 0.5, 0.5, 0.3516], ["Cu", "2g", 0, 0.2286, 0.4821], ["Cu", "2h", 0.5, 0.2266, 0.8121], ["Sn", "1b", 0, 0.5, 0.9705], ["Si", "1c", 0.5, 0, 0.3209]], "relaxed_in": "r²SCAN", "before_relaxation": {"source": "a calculated one from the Alexandria database", "space_group": "Pmm2", "cell": {"a": 4.182, "b": 5.602, "c": 4.563}, "sites": [["Cu", "1a", 0, 0, 0], ["Cu", "1d", 0.5, 0.5, 0.3567], ["Cu", "2g", 0, 0.2274, 0.4834], ["Cu", "2h", 0.5, 0.226, 0.815], ["Sn", "1b", 0, 0.5, 0.9737], ["Si", "1c", 0.5, 0, 0.3207]]}}, "values": {"formation_energy_eV_per_atom": 0.008, "energy_above_hull_meV_per_atom": 59, "cohesive_energy_eV_per_atom": 3.9, "band_gap_eV": 0.0, "states_at_fermi_level_per_eV_per_atom": 0.24, "unenhanced_sommerfeld_coefficient_mJ_per_K2_per_mol_of_atoms": 0.55, "density_g_per_cm3": 8.51, "volume_Å3_per_atom": 12.88, "magnetic_order": "none", "formation_energy_with_spin_orbit_eV_per_atom": 0.009, "band_gap_with_spin_orbit_eV": 0.0, "states_at_fermi_level_with_spin_orbit_per_eV_per_atom": 0.24, "dimensions_of_bonding": 3, "is_polar": true, "nearest_neighbours_Å": {"Cu–Cu": 2.49, "Cu–Si": 2.53, "Cu–Sn": 2.66}, "neighbours": {"Cu1": "8 Cu (2 at 2.52, 4 at 2.56 and 2 at 2.66 Å), 2 Si at 2.53 Å and 2 Sn at 2.74 Å [anticuboctahedron]", "Cu2": "8 Cu (2 at 2.57, 4 at 2.62 and 2 at 2.87 Å), 2 Sn at 2.70 Å and 2 Si at 2.74 Å [anticuboctahedron]", "Cu3": "8 Cu at 2.51 to 2.98 Å, 2 Si at 2.53 Å and 2 Sn at 2.67 and 2.76 Å [anticuboctahedron]", "Cu4": "8 Cu at 2.49 to 3.00 Å, 2 Si at 2.55 and 2.62 Å and 2 Sn at 2.66 Å [anticuboctahedron]", "Sn": "12 Cu at 2.66 to 2.76 Å [anticuboctahedron]", "Si": "12 Cu at 2.53 to 2.74 Å [anticuboctahedron]"}, "shortest_distances_of_other_pairs_Å": {"Sn–Si": 3.79}, "lowest_mixture_of_other_formulas": [{"formula": "Cu4Si", "space_group": "P2_13", "share_of_atoms": 0.625, "formation_energy_eV_per_atom": -0.081, "structure_is_from": "our own calculations"}, {"formula": "Cu", "share_of_atoms": 0.25}, {"formula": "Sn", "share_of_atoms": 0.125}], "energy_above_that_mixture_meV_per_atom": 59}, "notes_on_the_results": {"notes": ["No lower state came from starting with parallel spins."]}, "run_times": {"relaxation_and_ground_state": ["The learned potential PET-MAD, first guess at the structure, which DFT may not use (8 atoms): 11 s on 4 vCPUs (AMD EPYC).", "r²SCAN single point, 5 runs (8 atoms): from 10 s (96 k-points, spin-polarised) to 26 s (864 k-points) on 4 vCPUs (AMD EPYC), summing to 87 s.", "r²SCAN relaxation, 2 runs (8 atoms, 5 steps): 11 s (360 k-points) and 15 s (864 k-points) on 16 vCPUs (AMD EPYC).", "r²SCAN single point with band energies (8 atoms, 420 k-points, bands at 355 k-points): 15 s on 16 vCPUs (AMD EPYC).", "r²SCAN single point with density of states (8 atoms, 216 k-points, 1,728-point k-mesh for the density of states): 11 s on 16 vCPUs (AMD EPYC).", "r²SCAN+SOC single point with density of states (8 atoms, 216 k-points, 1,728-point k-mesh for the density of states): 33 s on 16 vCPUs (AMD EPYC).", "Together these used 29 vCPU-minutes."]}}